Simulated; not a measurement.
{"formula": "Na5P3O10", "space_group": "C2/c", "property": "large polarons", "method": {"name": "r²SCAN, by Fröhlich's model and Feynman's solution of it, from the band masses, the Born charges and the vibrations at Γ", "program": "dft", "known_error": "In our tests on six simple semiconductors and halides, the electrons' coupling lay within 20% of the value that follows from measurements in five (listed by Devreese, arXiv:cond-mat/0004497) and was half of it in CuCl (whose measured phonon we took from memory), and holes, edges of d or f bands and compounds of Pb, Bi or Po weren't tested."}, "notes": ["Masses are in electron masses, at the polar phonons' energy from each band edge, and α is the Fröhlich coupling. The model leaves out short-range forces, which can trap a carrier whatever its α.", "Here k is in the reciprocal vectors of the cell that is given.", "The remaining notes are on the crystal's structure and ground state.", "The gap in r²SCAN is typically 20 to 30% too narrow, by our tests."], "values": {"electron_frohlich_coupling": 4.63, "electron_polaron_binding_meV": 195, "electron_polaron_mass_m_e": 1.7, "hole_frohlich_coupling": null, "hole_polaron_binding_meV": null, "hole_polaron_mass_m_e": null, "mean_longitudinal_polar_phonon_meV": 39}, "structure": {"cell": {"a": 15.918, "b": 5.201, "c": 11.186, "beta": 92.75}, "sites": [["Na", "4c", 0.25, 0.25, 0], ["Na", "8f", 0.038, 0.2395, 0.9603], ["Na", "8f", 0.1586, 0.2334, 0.7084], ["P", "4e", 0, 0.1977, 0.25], ["P", "8f", 0.1468, 0.3034, 0.4015], ["O", "8f", 0.0393, 0.0483, 0.1525], ["O", "8f", 0.0664, 0.399, 0.3071], ["O", "8f", 0.1186, 0.4094, 0.5197], ["O", "8f", 0.1501, 0.0135, 0.3931], ["O", "8f", 0.22, 0.447, 0.3525]], "relaxed_in": "r²SCAN", "starting_structure": "a measured one from the Crystallography Open Database"}, "ground_state": {"method": "r²SCAN", "program": "dft", "energy_above_hull_meV_per_atom": 0, "magnetic_order": "none"}, "notes_on_the_results": {"notes": ["ε∞ is 2.23 and ε₀ is 7.35, and 1/ε∞ − 1/ε₀, as a mean over directions, is 0.309. The longitudinal polar modes that screen most lie between 7 and 148 meV. One mean stands for them only roughly.", "Electrons, at Γ: the conductivity mass is 0.51, and α uses ⟨√m⟩² = 0.51. Summed over the polar modes, α is 4.63, and with a mean phonon of 39 meV the length √(ħ/2mω) is 13.7 Å. The polaron is bound by 195 meV, and its mass is 1.7.", "Holes, at a point near k = (0.17, 0.47, −0.11): their bands are flat in some direction, so they have no mass, and the model doesn't apply.", "The remaining notes are on the crystal's structure and ground state.", "Another structure of this formula, a measured one (COD 2310801) in space group C2/c too but with its atoms arranged differently, lies 7 meV per atom above the crystal."]}, "run_times": {"this_property": ["r²SCAN DFPT Γ-point phonons, permittivity and Born charges with their ground state (36 atoms, 24 k-points, further k-points of its own for the field's response): 3.3 min on 16 vCPUs (Intel Xeon).", "r²SCAN single point with band energies, 2 runs (36 atoms, 24 k-points): 50 s (bands at 105 k-points) and 73 s (bands at 393 k-points) on 16 vCPUs (Intel Xeon).", "r²SCAN single point with band energies (36 atoms, 24 k-points, bands at 1 k-point): 26 s on 4 vCPUs (Intel Xeon).", "Together these used 87 vCPU-minutes."]}}